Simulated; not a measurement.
{"material": "amorphous Dy₁O₀.₉₁N₀.₃₉ on GaN", "family": "amorphous insulators on GaN and silicon carbide", "design": {"channel": "GaN", "host": "Dy", "guest": null, "share": 0.3, "nitrogen": 0.3}, "what": "band alignment of amorphous Dy₁O₀.₉₁N₀.₃₉ on GaN(0001)", "method": "The line-up is the mean of 7 stacks in r²SCAN, and the insulator's edges are the median of 5 vibrating cells in dielectric-dependent PBE0. All were quenched with the learned potential PET-MAD. The channel's edges are HSE06's, with spin–orbit coupling. The code is our DFT code, but for the channel's lattice and spin–orbit shift and the permittivity, which are VASP's. The interfaces are abrupt, with no interlayer. A stack has a gap if r²SCAN gives it over 0.3 eV at its one k-point. The others are averaged in, and the barriers are unsound if they are the majority. VASP is version 6.6.1, in our patched build r9 for the channel, and its unpatched build for the permittivity. Stacks and cells of the glass are tested by their structures, with limits of our own, and those that fail are left out of the means. A stack fails if no chain of bonds leads through its insulator, if it holds a molecule of N₂, or if it partly crystallised. A cell of the glass fails for either of the last two reasons, and also counts as partly crystallised if neighbouring cations' bond-order vectors q₆ overlap by over 0.5 on average. One with a bond between two anions is also run in r²SCAN on 2×2×2 k-points, and fails unless it has a gap of at least 0.5 eV there. Any that fail several tests are counted under only one. The method's own check against measurements was made without these tests. In 1 of the 5 cells of the glass that count, the relaxation stopped with a force of over 0.1 eV/Å left. The largest is 0.13 eV/Å. In 1 of the 7 stacks that count, the film has a bond between two anions. The optical permittivity is from r²SCAN in VASP.", "check_against_measurements": {"summary": "Barriers for holes were compared with 18 photoemission values from three groups, mostly of simple oxides on GaN. A change of insulator within one group's values was 0.63 eV off, against 1.03 eV for predicting no change, but among the metal oxides alone it was hardly better than predicting no change. Barriers for electrons failed the same check (1.6 eV off, no better than no change), and oxynitrides, the interface's own dipole and the other properties are unchecked.", "properties": {"barrier for holes": {"bar": "missed, with an error in a change of 0.63 eV, where 0.5 was allowed and predicting no change gives 1.03", "least_change_taken_as_resolved": "0.65 eV"}}, "failed": {"barrier for electrons": "an error in a change of 1.63 eV, against a bar of 0.50 and 1.60 for predicting no change"}}, "known_limit": "Against 12 measured cases on GaN and SiC, ten of this method's conduction edges were within about 0.8 eV, as often high as low. MgO's was about 3 eV too low, and that of an oxide of Al and Ti 1.5 eV too high. So a change in the barrier for electrons between insulators was no better than predicting none. Where our DFT code holds a lanthanide's 4f shell in the core, it uses pslibrary's PAW files with an added f projector. That projector was set by agreement with VASP, so a repeat in VASP isn't wholly independent.", "caveats": ["The learned potential treated Dy as Y. DFT has Dy with its 4f shell in the core, so the edges leave out any 4f levels.", "By our own rule, a cell is partly crystallised if its cations' strongest Bragg peak is over half a perfect crystal's. Glassy ones have 0.15 to 0.4 of it, and some lie between.", "The hybrid's gaps of these glasses can miss those of real films by about 2 eV either way. Silica's is 9.9 eV against a measured 8.9 (Afanas'ev and Stesmans, 2000), and MgO's barriers on GaN are 2.3 eV for holes and 0.1 for electrons, against a measured 1.2 and 2.8 (Supardan and colleagues, 2019)."], "percent_of_stacks_with_a_gap": 100.0, "channel_gap_ev": 3.154, "values": {"electron_barrier_ev": 0.586, "hole_barrier_ev": -0.404, "insulator_gap_ev": 3.336, "density_g_cm3": 8.109, "optical_permittivity": 4.611}, "standard_errors_of_sampling": {"electron_barrier_ev": 0.128, "hole_barrier_ev": 0.129, "insulator_gap_ev": 0.109, "density_g_cm3": 0.067, "optical_permittivity": 0.048}, "tests_of_the_structures": {"stacks": {"calculated": 10, "passed": 7, "partly_crystallised": 3}, "cells_of_the_glass": {"calculated": 6, "passed": 5, "partly_crystallised": 1}}, "definitions": "The barrier for holes is the channel's valence edge less the insulator's, and that for electrons is the insulator's conduction edge less the channel's. By our own rule, the glass's valence edge passes over one filled level for every 20 anions, which in oxides usually puts it 0.2 to 0.7 eV under the highest, and with nitrogen can put it further. Its conduction edge passes over up to as many empty levels that are spread over fewer than ten atoms.", "run_times": ["r²SCAN and HSE06 on the channel's crystal in our DFT code (4 atoms): 11 s on 16 vCPUs (Intel Xeon).", "melt, quench and vibrations of the glass with PET-MAD, 6 runs (99 atoms): 1,450 to 2,124 s each on 4 vCPUs (AMD EPYC).", "r²SCAN relaxation of the glass in our DFT code, 6 runs (99 atoms): 302 to 860 s each on 16 vCPUs (Intel Xeon).", "levels of the glass in our DFT code, once with HSE06 and twice with dielectric-dependent PBE0, 6 runs (99 atoms): 347 to 723 s each on 16 vCPUs (Intel Xeon).", "melt and quench of the insulator on the channel with PET-MAD, 10 runs (282 atoms): 694 to 2,727 s each on 16 vCPUs (AMD EPYC, Intel Xeon).", "r²SCAN relaxation of the stack in our DFT code, 10 runs (372 atoms): 492 to 1,086 s each on 16 vCPUs (Intel Xeon)."]}